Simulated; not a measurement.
{"formula": "BaAu2SbAs", "space_group": "P2_1/m", "property": "plasma frequency and Fermi velocity", "method": {"name": "r²SCAN+rVV10", "program": "The DFT code and BoltzTraP2 26.3.1", "known_error": "In our tests on 28 metals, its plasma frequencies missed the measured ones by 13% in the median and were mostly too high, most of all in the magnets Fe and FeSn, at 1.7 and 2.6 times the measured."}, "notes": ["BoltzTraP2 interpolated the bands from 1720 irreducible k-points. The sums over the Fermi surface are at 300 K, without spin–orbit coupling. The plasma frequency is Drude's, unscreened. All electrons are taken to have one mean free path λ, which isn't calculated. Correlations that make electrons heavier are left out."], "structure": {"cell": {"a": 4.886, "b": 4.757, "c": 10.537, "beta": 91.39}, "sites": [["Ba", "2e", 0.2377, 0.25, 0.2618], ["Au", "2e", 0.2527, 0.25, 0.6066], ["Au", "2e", 0.8121, 0.25, 0.0018], ["Sb", "2e", 0.3048, 0.25, 0.869], ["As", "2e", 0.7495, 0.25, 0.5012]], "relaxed_in": "r²SCAN+rVV10", "starting_structure": "a calculated one from the Open Quantum Materials Database"}, "values": {"plasma_frequency_eV": 3.75, "rms_fermi_velocity_1e5_m_per_s": 6.19, "resistivity_times_mean_free_path_1e-16_ohm_m2": 23.1, "lowest_plasma_frequency_eV": 2.42, "highest_plasma_frequency_eV": 4.3, "resistivity_times_mean_free_path_along_best_axis_1e-16_ohm_m2": 18.0, "resistivity_times_mean_free_path_along_worst_axis_1e-16_ohm_m2": 44.0}, "ground_state": {"method": "r²SCAN+rVV10", "program": "dft", "energy_above_hull_meV_per_atom": 0, "magnetic_order": "none"}, "notes_on_the_results": {"notes": ["The plasma frequency is 4.30 eV along b, 4.22 at 3° from the normal to the bc plane and 2.42 at 3° from c, with a root mean square of 3.75. On their own k-mesh, these sums have 0.34 states per eV and atom at the Fermi level.", "The resistivity times λ is 18.0 × 10⁻¹⁶ Ω m² along b, 19.4 at 5° from the normal to the bc plane and 44.0 at 5° from c, with a harmonic mean of 23.1."]}, "run_times": {"this_property": ["r²SCAN+rVV10 single point with band energies, 8 runs (10 atoms, 196 k-points): from 12 s (bands at 88 k-points) to 36 s (bands at 860 k-points) on 16 vCPUs (AMD EPYC), summing to 3.5 min.", "BoltzTraP2, band interpolation and Boltzmann transport, 4 runs (10 atoms, 5 bands): from 3 s (88 irreducible k-points) to 15 s (1,720 irreducible k-points) on 4 vCPUs (AMD EPYC), summing to 27 s.", "Together these used 58 vCPU-minutes."]}}